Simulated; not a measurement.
{"formula": "PtAg2Au6", "space_group": "C2/m", "property": "relaxed structure and formation energy", "method": {"name": "r²SCAN", "program": "dft", "known_error": "On alloys and other crystals with few anions or none in our tests, it missed measured formation enthalpies by 0.05 eV per atom and volumes by 1.5% on average. Its competing phases and elements may have used any of our builds. Put on one zero, their energies agreed within 0.13 meV per atom in nine of ten, but about one magnetic run in fifty ended in another state."}, "notes": ["A learned potential took the relaxation's first steps, and DFT finished it. No distortion of lower symmetry was looked for, except any that an order of spins or orbitals brings, so the crystal may be unstable against one.", "The values with spin–orbit coupling rest on a further run, with no atom moved. All the others leave it out.", "The hull is built from a list of measured and predicted phases of these elements, in the same method. Most of those were relaxed by a learned potential and then loosely by DFT, which in a few left the potential's cell as it was.", "In our tests the cohesive energies of 22 transition metals missed by 0.4 eV per atom on average, and a compound carries its elements' errors in proportion.", "The states at the Fermi level are averaged over about 0.1 eV.", "A label such as Au1 counts that element's sites, in the structure's order.", "The formation energy is relative to fcc Pt, fcc Ag and fcc Au.", "Our list of phases has no other structure of this formula, so none was compared."], "values": {"formation_energy_eV_per_atom": -0.008, "energy_above_hull_meV_per_atom": 45, "cohesive_energy_eV_per_atom": 3.56, "band_gap_eV": 0.0, "states_at_fermi_level_per_eV_per_atom": 0.28, "unenhanced_sommerfeld_coefficient_mJ_per_K2_per_mol_of_atoms": 0.66, "density_g_per_cm3": 16.94, "volume_Å3_per_atom": 17.35, "magnetic_order": "none", "formation_energy_with_spin_orbit_eV_per_atom": -0.003, "band_gap_with_spin_orbit_eV": 0.0, "states_at_fermi_level_with_spin_orbit_per_eV_per_atom": 0.3, "dimensions_of_bonding": 3, "is_polar": false, "nearest_neighbours_Å": {"Pt–Au": 2.82, "Au–Au": 2.83, "Ag–Au": 2.84}, "neighbours": {"Pt": "8 Au (2 at 2.82, 4 at 2.84 and 2 at 2.89 Å) and 2 Ag at 2.85 Å", "Ag": "9 Au at 2.84 to 2.89 Å and 1 Pt at 2.85 Å", "Au1": "1 Pt at 2.82 Å, 5 Au (3 at 2.83, 1 at 2.85 and 1 at 2.91 Å) and 4 Ag (3 at 2.86 and 1 at 2.87 Å)", "Au2": "6 Au at 2.83 to 2.89 Å, 3 Pt (2 at 2.84 and 1 at 2.89 Å) and 1 Ag at 2.86 Å", "Au3": "6 Au (4 at 2.83, 1 at 2.87 and 1 at 2.91 Å) and 4 Ag (3 at 2.84 and 1 at 2.89 Å)"}, "shortest_distances_of_other_pairs_Å": {"Ag–Ag": 3.46}, "lowest_mixture_of_other_formulas": [{"formula": "AgAu3", "space_group": "Pm-3m", "share_of_atoms": 0.889, "formation_energy_eV_per_atom": -0.06, "structure_is_from": "the Materials Project"}, {"formula": "Pt", "share_of_atoms": 0.111}], "energy_above_that_mixture_meV_per_atom": 45}, "structure": {"cell": {"a": 8.663, "b": 4.898, "c": 7.497, "beta": 101.02}, "sites": [["Pt", "2a", 0, 0, 0], ["Ag", "4i", 0.2223, 0, 0.3338], ["Au", "4i", 0.1084, 0, 0.6686], ["Au", "4i", 0.333, 0, 0.9975], ["Au", "4i", 0.4442, 0, 0.6657]], "relaxed_in": "r²SCAN", "before_relaxation": {"source": "a calculated one from the Alexandria database", "space_group": "C2/m", "cell": {"a": 8.838, "b": 4.911, "c": 7.548, "beta": 101.48}, "sites": [["Pt", "2a", 0, 0, 0], ["Ag", "4i", 0.222, 0, 0.3335], ["Au", "4i", 0.108, 0, 0.669], ["Au", "4i", 0.3335, 0, 0.9977], ["Au", "4i", 0.4445, 0, 0.6663]]}}, "notes_on_the_results": {"notes": ["No lower state came from starting with parallel or opposed spins."]}, "run_times": {"relaxation_and_ground_state": ["The learned potential PET-MAD, first guess at the structure, which DFT may not use (9 atoms): 8 s on 4 vCPUs (AMD EPYC).", "r²SCAN single point, 8 runs (9 atoms): from 14 s (64 k-points, spin-polarised) to 27 s (196 k-points, spin-polarised, light settings) on 4 vCPUs (Intel Xeon), summing to 2.5 min.", "r²SCAN single point, 5 runs: from 13 s (9 atoms, 600 k-points) to 40 s (18 atoms, 120 k-points, spin-polarised, light settings) on 16 vCPUs (Intel Xeon), summing to 2.1 min.", "r²SCAN relaxation, 2 runs (9 atoms, 5 steps): 19 s (288 k-points) and 23 s (600 k-points) on 16 vCPUs (Intel Xeon).", "r²SCAN single point with band energies (9 atoms, 300 k-points, bands at 432 k-points): 23 s on 16 vCPUs (Intel Xeon).", "r²SCAN single point with density of states (9 atoms, 147 k-points, 1,176-point k-mesh for the density of states): 11 s on 16 vCPUs (Intel Xeon).", "r²SCAN+SOC single point with density of states (9 atoms, 147 k-points, 1,176-point k-mesh for the density of states): 73 s on 16 vCPUs (Intel Xeon).", "Together these used 84 vCPU-minutes."]}}